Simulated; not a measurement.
{"formula": "La2CdCoO6", "space_group": "R-3", "property": "orbital make-up of the electronic states", "method": {"name": "r²SCAN+U (U = 2.3 eV on Co), with Löwdin's projections of the states", "program": "our DFT code", "known_error": "In our tests on eleven compounds of Cr to Ni, VASP's U, which acts on other orbitals than our DFT code's, gave the d states 1 to 9 points more of the valence edge, in one made the lowest empty state another band's, and moved the d states' centre up by up to 0.4 eV and the anion's p down by up to 0.6 in the five where those were compared, while another choice of orbitals often changes a share by 10 to 60% of itself."}, "notes": ["Our DFT code projects the states on free atoms' orbitals, made orthogonal by Löwdin's method, and our own script averages over energy, so counts and shares are approximate.", "A shell's centre is the mean energy of the middle 80% of its filled states, over all its element's atoms, and its marks are the means around their 10% and 90% points. Its count includes its share of the bonds, so a formally empty shell has one too.", "What a shell has below the lowest energy that is counted, as in the 2s bands of N, O and F, is left out, so its count can be short.", "In our tests against measurement (in arXiv:1505.05245 and arXiv:2007.11150), r²SCAN put the d states of Zn and Cd 1.6 to 3.2 eV too high.", "Energies are from the valence-band top, and states are counted down to −12 eV, or −17 for Cd 4d. A shell may have gaps between its marks, so its centre is a mean and needn't be a level. Weight in a distant band can pull a mark far out, and the centre too.", "The U lowers the filled states of the shell that it acts on and raises the empty ones, so these figures depend on its size.", "The shares of the highest filled and the lowest empty state are means over any states that are degenerate with them. Those within 0.3 eV can differ, since a flatter band nearby can outweigh that state.", "The rest of the states lies in shells that aren't named, such as most elements' outer s, or in no orbital, as between the atoms. Most metals' empty p shells aren't projected on, so their neighbours' counts and shares take in part of that weight.", "The d shell of La is wide enough to take in part of the neighbours' states, so its weight in the filled states can be too high.", "The f shell of La is empty in the free atom, so its count is mixed in from other states, and its weight in the filled states depends much on the projection.", "The remaining notes are on the crystal's structure and ground state.", "In our tests on oxides, the gap in r²SCAN with a U missed measured ones by 0.5 eV on average, and was about as often too wide as too narrow.", "r²SCAN+U can choose the wrong magnetic order, or give one to a crystal that really has none."], "caution": "The crystal's structure or ground state is in some doubt; see the notes after the results.", "values": {"filled_shells": {"La 5d": {"electrons_per_atom": 1.2, "centre_eV": -2.41, "lower_mark_eV": -4.8, "upper_mark_eV": -0.6}, "La 4f": {"electrons_per_atom": 0.2, "centre_eV": -1.61, "lower_mark_eV": -4.0, "upper_mark_eV": -0.5}, "Cd 4d": {"electrons_per_atom": 9.9, "centre_eV": -6.71, "lower_mark_eV": -7.0, "upper_mark_eV": -4.4}, "Co 3d": {"electrons_per_atom": 6.9, "centre_eV": -3.23, "lower_mark_eV": -5.2, "upper_mark_eV": -0.5}, "O 2p": {"electrons_per_atom": 4.9, "centre_eV": -2.0, "lower_mark_eV": -4.7, "upper_mark_eV": -0.4}}, "shares_within_0.3_eV_of_the_valence_band_top_percent": {"O 2p": 74, "Co 3d": 15, "Cd 4d": 5, "La 5d": 3, "La 4f": 1, "the rest": 3}, "shares_within_0.3_eV_of_the_conduction_band_bottom_percent": {"Co 3d": 63, "O 2p": 27, "La 5d": 3, "La 4f": 1, "the rest": 6}, "shares_of_the_highest_filled_state_percent": {"O 2p": 84, "Co 3d": 6, "Cd 4d": 6, "La 5d": 1, "La 4f": 1, "the rest": 2}, "shares_of_the_lowest_empty_state_percent": {"Co 3d": 47, "O 2p": 36, "La 5d": 3, "La 4f": 1, "the rest": 12}}, "structure": {"cell": {"a": 5.752, "c": 13.309}, "sites": [["La", "6c", 0, 0, 0.2561], ["Cd", "3a", 0, 0, 0], ["Co", "3b", 0, 0, 0.5], ["O", "18f", 0.0384, 0.4334, 0.2477]], "relaxed_in": "r²SCAN+U (U = 2.3 eV on Co)", "starting_structure": "a calculated one from the Alexandria database"}, "ground_state": {"method": "r²SCAN+U", "program": "our DFT code", "energy_above_hull_meV_per_atom": 46, "magnetic_order": "antiferromagnetic"}, "notes_on_the_results": {"notes": ["The remaining notes are on the crystal's structure and ground state.", "The electrons with a U may settle in several states, and this is the lowest that a search found in this cell."]}, "run_times": {"this_property": ["Our DFT code, r²SCAN+U single point with density of states (20 atoms, 5×5×5 k-mesh, 12×12×12 k-mesh for the density of states, spin-polarised): 3.0 min on 16 vCPUs (Intel Xeon)."]}}